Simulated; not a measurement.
{"step": "BN* → B* + N*", "face": "δ-Ni₂Si(100)", "about": "Part of a survey of atoms and small clusters of C, B, Si and P, some with N or O, which a precursor or co-reactant might leave in the thermal atomic layer deposition of Ni2Si on itself. The slab was cut from the crystal at rev-vdW-DF2's lattice (a = 5.016, b = 3.715, c = 7.040 Å), and is 6.9 Å thick, with its lowest 44% of atoms held and Ni outermost. In rev-vdW-DF2 it had the lowest surface energy, by only 1 to 3%, of 57 endings of 9 low-index faces that aren't polar, each in its smallest cell, at chemical potentials midway between those of the film's equilibria with its two neighbouring solids. In rev-vdW-DF2's tests of this slab with Cl, CO and an adatom, a finer k-mesh than the energies' moved an energy of adsorption by up to 0.007 eV (0.5%), a wider cell (where the site was the same) by 0.009 eV (0.7%), and more held layers by 0.07 eV (5.0%), where the percentages are of those energies' mean size. The film is taken to be this form of the crystal, though it may grow in another, or be amorphous.", "method": "Plane-wave PAW DFT in our DFT code. rev-vdW-DF2 made the structures and vibrations, from starts that learned potentials proposed, and r²SCAN+rVV10, optB88-vdW and RPBE are single points on those structures. optB88-vdW is close kin to rev-vdW-DF2, so their agreement shows little, and RPBE has no dispersion, so it binds large fragments too weakly. A star marks what is adsorbed. Each fragment is alone in its cell on a clean face, where a film that grows is crowded and rough. Energies are electronic, with no zero-point energy unless they say so. The slab is Ni48Si24, with its lowest 32 atoms held, in a cell of 1.05 nm² by 20 Å, with a dipole correction. Its k-mesh is 2×2 shifted for structures and 3×3 for energies, which are extrapolated from a Gaussian smearing of 0.2 eV. Each energy had a search for lower electronic states. rev-vdW-DF2's also tested for a magnet, and the other methods have spin only where it found one. Wavenumbers are with the slab held still, so by the reduced mass the stretch of a bond to one of its atoms is too low, by up to about half where that atom is much the lighter. Reactants and products are each at their lowest found, and apart, from runs that aren't among those timed here. Atoms count as bonded within 1.22 times the sum of their covalent radii plus 0.1 Å, and hollows of different stacking aren't told apart.", "search": "The learned potential PET-MAD began 18 scans and 40 guesses with the bonds half made, and refined the lowest, which it also tried at 24 other places. Another learned potential climbed from 32 copies of the lowest tops. DFT tried 3 of the lowest paths, and a lower one may exist. Moves between sites and conformers are taken to be faster than the step. One calculator jumped between all these structures, which is the likely cause of any warning on its trajectory's energy.", "known_errors": ["Against 15 barriers of small molecules on Ru, Rh, Ir and NiAl, derived from measurements (three are those of functionals that match molecular beams, one of them RPBE), the mean absolute error was 0.41 eV (46% of the mean size) in rev-vdW-DF2, 0.50 (55%) in r²SCAN+rVV10, 0.35 (39%) in optB88-vdW and 0.16 (18%) in RPBE. On average rev-vdW-DF2 put the 7 from the gas 0.56 eV (77%) too low, the 5 splittings on the surface 0.29 eV (31%) too low and the 3 recombinations 0.28 eV (22%) too high. In rev-vdW-DF2, 29 differences between them of over 0.2 eV (0.87 on average) were 58% off, and 86% had the right sign. So rev-vdW-DF2 missed our pass mark (0.2 eV and 25%, with differences under 50% off and 85% right in sign). RPBE met it. Trends between faces are barely tested. No measured case had a halogen, a precursor or a large ligand, or was on Mo or a silicide.", "No measured case had B, Si, P, a bare cluster or a C–C scission, and the error in an energy of formation grows with each atom.", "A random 162 steps were searched again on PET-MAD alone, about three times as hard and from another seed. In rev-vdW-DF2 its top was over 0.1 eV lower (about 14% of a typical barrier) in 24, and that much higher in 11. Only 10 of the lower ones were converged saddles that lead to the products, and those were at most 0.5 eV lower.", "As a test of the program alone, VASP made r²SCAN+rVV10 single points on the same structures for 1099 steps of smaller fragments without spin. Its barriers differed from our DFT code's by a mean 0.004 eV (0.6% of their mean size), and by at most 0.03."], "outcome": "The top is a saddle that was converged on DFT's forces, with a negative curvature along its mode. DFT relaxations from its two sides gave the structures before and after it. Those could stop at 0.05 eV/Å, so either may be a shelf and no true minimum.", "top_above_the_reactants_eV": {"rev-vdW-DF2": 1.88, "r²SCAN+rVV10": 2.02, "optB88-vdW": 1.78, "RPBE": 1.75, "range": "0.27 eV, 15% of their mean size (0.24 eV without RPBE)"}, "reaction_energy_eV": {"rev-vdW-DF2": 1.18, "r²SCAN+rVV10": 1.15, "optB88-vdW": 1.2, "RPBE": 1.18, "range": "0.05 eV, 4% of their mean size (0.05 eV without RPBE)", "signs": "agree"}, "rates": {"about": "By transition-state theory, at kT/h over the highest in free energy of the top and the two sides, with no tunnelling, diffusion or count of equivalent paths. Where two fragments meet, a constant is per site, and is to be multiplied by both coverages. The adsorbate's atoms vibrate harmonically on a rigid slab, with imaginary modes and those under 50 cm⁻¹ raised to that, which understates the entropy of what is loosely bound.", "°C": [200, 300, 400], "forward": {"rev-vdW-DF2_zero_point_change_to_the_top_eV": -0.04, "rev-vdW-DF2_prefactor_over_the_top_at_300_°C_per_s": "4.2e+12", "log10_rate_constant_per_s": {"rev-vdW-DF2": [-7.0, -3.6, -1.1], "r²SCAN+rVV10": [-8.5, -4.8, -2.2], "optB88-vdW": [-6.0, -2.7, -0.4], "RPBE": [-5.6, -2.4, -0.2], "range": [2.9, 2.4, 2.0], "range_without_RPBE": [2.5, 2.1, 1.8]}}, "backward": {"rev-vdW-DF2_zero_point_change_to_the_top_eV": -0.02, "rev-vdW-DF2_prefactor_over_the_top_at_300_°C_per_s": "7.2e+12", "log10_rate_constant_per_s": {"rev-vdW-DF2": [5.6, 6.9, 7.8], "r²SCAN+rVV10": [3.8, 5.4, 6.5], "optB88-vdW": [6.9, 7.9, 8.7], "RPBE": [7.0, 8.0, 8.8], "range": [3.2, 2.6, 2.3], "range_without_RPBE": [3.1, 2.5, 2.2]}}}, "in_rev-vdW-DF2": {"apart": {"BN*": "B to 3 Ni; N to 1 Ni and 1 Si", "B*": "B to 3 Ni and 3 Si", "N*": "N to 3 Ni and 1 Si"}, "along_the_path": {"before": {"eV_against_the_top_on_the_structures_mesh": -0.9, "parting_B1–N2_Å": 1.42, "bonded": "B to 3 Ni and 1 Si; N to 2 Ni and 1 Si"}, "top": {"eV_against_the_top_on_the_structures_mesh": 0.0, "parting_B1–N2_Å": 2.19, "bonded": "B to 3 Ni and 2 Si; N to 2 Ni and 1 Si"}, "after": {"eV_against_the_top_on_the_structures_mesh": -0.09, "parting_B1–N2_Å": 2.67, "bonded": "B to 3 Ni and 2 Si; N to 2 Ni and 1 Si"}}, "at_the_top": {"bonds_to_the_slab_Å": {"B1–Ni(s)": [1.91, 1.91, 1.98], "B1–Si(s)": [2.18, 2.49], "N2–Si(s)": [1.71], "N2–Ni(s)": [1.84, 1.86]}, "bader_charge_e": -1.41, "bader_charges_e": {"B1": -0.0, "N2": -1.41}, "work_function_eV": {"clean": 4.95, "with_it": 5.12}, "d_band_centre_of_the_bonded_atoms_when_clean_eV": -1.57, "largest_move_of_a_slab_atom_Å": 1.15, "wavenumbers_cm-1": "232 311 453 482 607 691", "structure_Å": "B1 0.00 0.00 -0.31; N2 -0.35 -1.67 1.05; Ni(s) 0.35 0.83 -1.99; Si(s) -1.80 -1.00 0.42; Si(s) 2.45 0.36 -0.58; Ni(s) 1.20 -1.44 0.08; Ni(s) -1.65 1.06 -0.59; Ni(s) -0.64 -3.24 0.10"}}, "doubts": ["Some of these results are doubtful; see the notes after them."], "notes_on_the_results": {"doubts": ["On a rigid slab the saddle has no imaginary mode, so its lowest one is left out of the rates.", "The top moves an atom of the slab by 1.15 Å, so it doesn't simply lie on the face as that was cut."]}, "run_times": ["a search for a fragment's poses with the learned potential PET-MAD (74 atoms): 174 s on 16 vCPUs (AMD EPYC).", "a search for a step's saddles with the learned potential PET-MAD (74 atoms): 949 s on 16 vCPUs (Intel Xeon).", "rev-vdW-DF2 search for a saddle and its ends in our DFT code, with the learned potential PET-MAD choosing the steps (74 atoms): 1,342 s on 16 vCPUs (Intel Xeon).", "rev-vdW-DF2 relaxation of a slab in our DFT code (72 atoms): 23 s on 16 vCPUs (AMD EPYC).", "rev-vdW-DF2 single point on a slab in our DFT code, with a search for lower electronic states, 3 runs (72 to 74 atoms): 23 to 330 s each on 16 vCPUs (AMD EPYC).", "r²SCAN+rVV10 single point on a slab in our DFT code, with a search for lower electronic states, 2 runs (72 to 74 atoms): 119 to 436 s each on 16 vCPUs (AMD EPYC, Intel Xeon).", "optB88-vdW single point on a slab in our DFT code, with a search for lower electronic states, 2 runs (72 to 74 atoms): 31 to 70 s each on 16 vCPUs (AMD EPYC, Intel Xeon).", "RPBE single point on a slab in our DFT code, with a search for lower electronic states, 2 runs (72 to 74 atoms): 31 to 89 s each on 16 vCPUs (AMD EPYC, Intel Xeon).", "searches for saddles and their ends with a learned potential, and not DFT (74 atoms): 25 s on one shared H100.", "rev-vdW-DF2 force constants of an adsorbate by finite differences in our DFT code (74 atoms): 144 s on 16 vCPUs (AMD EPYC)."]}